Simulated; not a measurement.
{"formula": "RbYO2", "space_group": "R-3m", "property": "point defect", "of": {"defect": "Y on Rb's site"}, "method": {"name": "r²SCAN supercell at one k-point, searched from several starting structures in PBEsol, corrected for its size, and set against HSE06's band edges", "program": "VASP 6.6.1, with our DFT code for the band edges and the permittivity, and pydefect 0.10.1 for the correction"}, "notes": ["Charges from +2 to 0 were calculated, in a supercell of 48 atoms whose images lie 9.7 Å apart. There, at one mean-value k-point, away from Γ, VASP relaxed 14 defect structures with PBEsol, and then, with r²SCAN, the best at each charge that the defect held. A relaxation stops, often at its first step in the second functional, once it is predicted to gain under 4 meV more in the first or 8 meV in the second, and that gain is counted. One that runs out of steps may have up to 50 meV left. The size correction (after Kumagai and Oba) uses a static permittivity of 9.9 to 16.1 by axis.", "The remaining notes are on the crystal's structure and ground state.", "The gap in r²SCAN is typically 20 to 30% too narrow, by our tests."], "caution": "Some of these results are doubtful; see the notes after them.", "structure": {"cell": {"a": 3.482, "c": 19.517}, "sites": [["Rb", "3a", 0, 0, 0], ["Y", "3b", 0, 0, 0.5], ["O", "6c", 0, 0, 0.2253]], "relaxed_in": "r²SCAN", "starting_structure": "a calculated one from the Materials Project"}, "values": {"host_band_gap_eV": 5.16, "stable_charges": [2, 1, 0], "further_charges_may_be_stable": true, "transition_levels": [{"charges": "+2/+1", "above_valence_band_eV": 4.24, "below_conduction_band_eV": 0.92, "kind": "electron localised at the defect"}, {"charges": "+1/0", "above_valence_band_eV": null, "below_conduction_band_eV": null}], "formation_energy_with_fermi_level_at_valence_band_top_eV": {"+2": -4.41, "+1": -0.17, "0": 4.93}, "formation_energy_with_fermi_level_in_mid_gap_eV": 0.75, "growth_for_these_energies": {"favours_the_defect": "most", "chemical_potentials_from_elements_at_0_K_eV": {"Y": -3.25, "Rb": 0.0}, "in_equilibrium_with": ["elemental Rb", "solid Y₂O₃ from the Materials Project"]}, "opposite_growth": {"chemical_potentials_from_elements_at_0_K_eV": {"Y": -8.25, "Rb": -0.93}, "in_equilibrium_with": ["solid Rb₂O₂ from the Materials Project"], "adds_to_formation_energy_eV": 4.07}, "unpaired_electrons": {"+2": 0, "+1": 1, "0": 2}, "capture_of_a_carrier": {"charge_before": 1, "captures": "hole", "zero_phonon_line_eV": 4.24, "relaxation_energy_eV": 1.2, "mean_phonon_energy_meV": 40, "huang_rhys_factor": 30.1, "classical_barrier_to_nonradiative_capture_eV": 1.92, "emission_peak_if_radiative_eV": 3.04, "emission_width_at_300_K_eV": 0.64}}, "ground_state": {"method": "r²SCAN", "program": "our DFT code", "energy_above_hull_meV_per_atom": 0, "magnetic_order": "none"}, "notes_on_the_results": {"notes": ["Aligned by the mean electrostatic potential, HSE06's valence-band top lies 0.74 eV below r²SCAN's, and its conduction-band bottom 0.28 eV above r²SCAN's, whose gap is 4.14 eV with the supercell's settings. Unless it is said below, a deep level stays put while those edges move, so its depth changes by that edge's shift.", "At the level (+2/+1) the electron is localised on a single Y (one with 6 O neighbours). Its energy is taken from the orbital that it fills, in the distorted cell with that orbital empty, since r²SCAN would spread it out, and moves with the conduction-band bottom from r²SCAN to HSE06. The level (+1/0) isn't settled, since if the localised electron comes out too deep, it comes out too near the conduction band. The crossing (+2/0) doesn't depend on that, and lies 4.67 eV above the valence-band top.", "At a charge of +2, it has 6 O at 2.24 to 2.92 Å and 6 Rb at 3.55 to 3.67 Å, where Rb had 6 O at 2.91 Å and 6 Rb at 3.48 Å. At a charge of 0, with two unpaired electrons and 57% of the atoms' spin on one Y, it has 6 O at 2.46 to 2.91 Å and 6 Rb at 3.42 to 3.61 Å, where Rb had 6 O at 2.91 Å and 6 Rb at 3.48 Å. At a charge of +1 the defect has the localised electron. 67% of its orbital is on one Y. The Y's 6 bonds to O, of 2.24 to 2.92 Å, change by between −0.55 and +0.43 Å. The Y moves 0.23 Å relative to those neighbours.", "At a charge of +1 the defect can capture a hole from the valence-band top, which frees 4.24 eV. The atoms then move, by 4.4 amu^½ Å in mass-weighted distance, and give 1.20 eV to phonons, so the emission peaks at 3.04 eV. Of that relaxation, 0.51 eV is the correction for the cell's size, mostly for the ions' polarisation beyond it. The motion and its forces are only those within the cell. By the forces that set off that motion, the phonons' mean energy is 40 meV, and so the Huang–Rhys factor is 30. That makes the band 0.52 eV wide at half its height in the cold, and 0.64 eV at 300 K. The two states' parabolas cross 1.9 eV up, which is the classical barrier to capture without light. Any error in HSE06's gap passes into these energies. Stiff modes rule the phonons' mean energy, so the Huang–Rhys factor is a lower bound. The hole is taken from its band's edge, though by this method it first traps itself in this crystal, by 0.51 eV, which would lower the zero-phonon line by as much. In our tests in GaN, this method's emission peaks were 0.15 to 0.9 eV too low.", "No run was made at a negative charge, since the search stops where PBEsol shows no level of the defect's own for more electrons, so such a state isn't ruled out.", "These numbers aren't settled, and are only for information. Counted from the valence-band top, the runs put the level (+1/0) at 5.10 eV.", "O₂ is taken as no richer than at 1000 K and 1 bar, and all else is at 0 K. With the Fermi level less than 2.21 eV above the valence-band top its energy is below zero, so it would form until it had pushed the Fermi level back.", "Each charge's spin was chosen at a k-point that splits degenerate levels, and in PBEsol unless another came close there, so a higher one may be the true one. Only the nearest neighbours are listed, so longer bonds may be left out. Where Y has a partly filled d shell, its levels are less sure, since r²SCAN misplaces such a shell. HSE06 often makes so wide a gap too narrow, by a few tenths of an eV or, in the widest, by over 2 eV, so levels may lie further from one edge or both than is given, and one just inside the true gap may be missed. The edges' error also passes into the formation energies of charged states, and of those with a shallow or localised carrier.", "Another form of this crystal is 2 meV per atom lower, so this one may be unstable to a distortion that this supercell can't hold."], "on_the_method": {"known_error": "This sort of defect wasn't checked systematically, but donors' levels deeper than 0.1 eV were 0.4 eV from measured ones on average, and anion vacancies' 0.6 eV; formation energies were 0.5 eV off for Schottky and Frenkel pairs, nearly all in halides, and a like calculation of neutral oxygen vacancies was 0.8 eV off."}}, "run_times": {"this_property": ["Our DFT code, r²SCAN single point (4 atoms, 196 k-points): 5 s on 4 vCPUs (AMD EPYC).", "Our DFT code, HSE06 single point with band energies (4 atoms, 81 k-points, bands at 2 k-points): 13 s on 16 vCPUs (AMD EPYC).", "Our DFT code, r²SCAN single point with band energies (4 atoms, 432 k-points, bands at 4 k-points): 6 s on 4 vCPUs (AMD EPYC).", "Our DFT code, r²SCAN DFPT Γ-point phonons, permittivity and Born charges with their ground state (4 atoms, 196 k-points, further k-points of its own for the field's response): 11 s on 4 vCPUs (AMD EPYC 9R45).", "pydefect, finite-size charge corrections, 18 runs: 2 to 3 s each on 4 vCPUs (Intel Xeon), summing to 43 s.", "Its runs, timed or not, include those on the perfect crystal, and any on an element, but not those behind its hull of competing phases."]}}